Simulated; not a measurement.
{"formula": "TlSrSCl", "space_group": "R3m", "property": "band gap", "method": {"name": "HSE06, without phonons or spin–orbit coupling, but for the values that name the coupling", "program": "dft", "known_error": "In our tests on 150 semiconductors to which it gave 1 to 4 eV, HSE06 missed the measured gap by 0.3 eV on average, and was up to about 1 eV too narrow in ionic ones."}, "notes": ["The change that spin–orbit coupling makes to the gap is from HSE06 made self-consistent with it.", "In our tests on five halides of Tl or Pb, HSE06's gap with the coupling was 0.4 to 1.0 eV narrower than the measured one.", "Coordinates of k are in the reciprocal axes of the conventional cell."], "structure": {"cell": {"a": 4.251, "c": 23.208}, "sites": [["Tl", "3a", 0, 0, 0], ["Sr", "3a", 0, 0, 0.1876], ["S", "3a", 0, 0, 0.5901], ["Cl", "3a", 0, 0, 0.7847]], "relaxed_in": "r²SCAN+rVV10", "starting_structure": "a calculated one from the Alexandria database"}, "values": {"band_gap_eV": 3.54, "gap_type": "direct", "valence_top_at": "zone-boundary point k = (0, 0, 1.5)", "conduction_bottom_at": "zone-boundary point k = (0, 0, 1.5)", "least_direct_gap_eV": 3.54, "band_gap_with_spin_orbit_eV": 3.41, "least_direct_gap_with_spin_orbit_eV": 3.41}, "ground_state": {"method": "r²SCAN+rVV10", "program": "dft", "energy_above_hull_meV_per_atom": 38, "band_gap_eV": 3.08, "band_gap_with_spin_orbit_eV": 2.92, "magnetic_order": "none"}, "run_times": {"this_property": ["HSE06 single point with band energies, 2 runs (4 atoms): 6 s (32 k-points, bands at 1 k-point) and 11 s (49 k-points, bands at 3 k-points) on 16 vCPUs.", "HSE06+SOC single point with band energies (4 atoms, 32 k-points, bands at 1 k-point): 23 s on 16 vCPUs (Intel Xeon).", "Together these used 11 vCPU-minutes."]}}